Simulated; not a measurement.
{"film": "amorphous InGaZnO₄", "defect": "two H in an oxygen vacancy", "method": "Plane-wave PAW DFT in VASP 6.6.1, with the potentials In_d, Ga_d_GW, Zn, O and H, at 450 eV, in a periodic amorphous cell of about 72 metal atoms, made self-consistent at the one k-point (¼, ¼, ¼). Each run begins with a rough one in PBEsol, which in a charged cell gives a BRMIX warning, as it starts from neutral atoms. Every run is a single point at a structure that r²SCAN relaxed in our DFT code, in a cell that a learned potential had quenched. A defect's structure is a minimum from a search about one site. It needn't be the lowest there, nor its charge the stable one. The cell has one defect for about 100 O, and a uniform background cancels any charge. Its O are matched to the perfect film's by the least movement, which also names any vacant site, and a distance from the defect is from the nearest of that site and its H. r²SCAN and LAK are meta-GGAs, and HSE06 is a screened hybrid. A hyperfine coupling, as ESR or ENDOR sees it, is between the cell's one unpaired electron and a nucleus, with the atoms at rest, scalar relativity and no spin–orbit coupling. It has an isotropic (Fermi contact) part and a dipolar one, and its principal values include both. The core's polarisation is included for O, and left out for the metals. The nuclear g-factors are 5.586 for ¹H, −0.758 for ¹⁷O, 1.231 for ¹¹⁵In, 1.344 for ⁶⁹Ga and 0.350 for ⁶⁷Zn, from PySCF's table. An atom's spin is that within its own sphere, so the atoms' spins add up to less than one, and H's small sphere holds only about 37% of a neutral H atom's. The spread is the share of the atoms over which the spin lies, by the participation ratio of their spins' sizes. The pattern's standard deviation is that in field of all the ESR lines together, resolved splittings included, from the couplings of all the cell's In, Ga and H, taken as those isotopes, over all directions, at a g of 2 and in a much greater field. It isn't one line's width, and where one nucleus gives most of it, ESR may see separate lines. In, Ga and Zn count as bonded to O within 2.65, 2.35 and 2.5 Å, and to H within 2.45, 2.2 and 2.25, and H to O within 1.3. Sites with no such form, which can be most of them, give no value. Two sites that lead to one form count once, and a quantity is over those that have it in all its methods.", "film's_making": "The film is modelled by 8 cubic, periodic and stoichiometric cells of 168 atoms, with no surface and no hydrogen of their own. A learned potential cooled each from a melt, at 10 K/ps from 1,900 to 700 K, at no pressure. r²SCAN relaxed the cells to zero pressure, though a cube keeps a shear stress of about 1 GPa, and aged them: it put a vacancy (neutral, and +2) or a proton at each O, or a hydride beside each metal atom, relaxed, undid that and relaxed again, and kept any form that was over 0.04 eV lower with no O–O or metal–metal bond. A wider search can still find lower ones. A sputtered or ALD film isn't made so, and its structure may differ.", "known_errors": "Such a form is almost never the stable one, and many sites have none. Of about 2,100, 99% lay over the mean of the two neighbouring charges in HSE06, and a neutral H atom by 1.7 to 3.2 eV. In eight small radicals in r²SCAN, each element's largest principal values were on average within 3% of those of PySCF with all electrons. In another, whose spin lies in a p orbital of O, r²SCAN's isotropic part there was 50% too large, and HSE06's 4%. At a Zn with spin in its d shell, the core's term that is left out can exceed the isotropic coupling. In six defects' cells in r²SCAN, four k-points moved the largest isotropic coupling by at most 3%, though in three the gap closed, so a larger cell, which wasn't tried, might not hold the electron so. LAK's and HSE06's values are at r²SCAN's structure, and would differ at their own. No second code has repeated a film.", "lab_check": "Against the largest principal values at ten nuclei, of interstitial Zn in ZnSe, H in CaF₂, muonium in MgO and the radicals ZnH, GaO and InO, HSE06's median miss was 5%, with eight within 30%, which passes our bars of 15% and three quarters. r²SCAN's was 5%, and LAK's 6%. But the only Ga and In among them, in GaO and InO, were 46 and 68% too small in HSE06, 30 and 44% in r²SCAN, and 10 and 12% in LAK. We found no measured coupling of a vacancy, or in a film.", "summary_of": "Hyperfine couplings", "density_g/cm³": 5.84, "cells": 5, "the standard deviation of the whole ESR pattern at charge +1 (with a neutral H atom or a hole on O), in mT": {"values": 5, "how_many_of_those_are_of_a_form_that": {"relaxes to another structure in HSE06, and ionises": 3, "relaxes to another structure in HSE06": 1}, "mean": {"r²SCAN": 18.0, "LAK": 17.7, "HSE06": 19.8}, "standard_deviation": {"r²SCAN": 3.2, "LAK": 2.9, "HSE06": 3.9}, "least": {"r²SCAN": 15.5, "LAK": 15.5, "HSE06": 16.1}, "most": {"r²SCAN": 22.7, "LAK": 22.0, "HSE06": 25.8}}, "¹H's isotropic coupling at an H that isn't a hydroxyl's at charge +1 (with a neutral H atom or a hole on O), in MHz": {"values": 10, "how_many_of_those_are_of_a_form_that": {"relaxes to another structure in HSE06, and ionises": 6, "relaxes to another structure in HSE06": 2}, "mean": {"r²SCAN": 484, "LAK": 481, "HSE06": 525}, "standard_deviation": {"r²SCAN": 315, "LAK": 313, "HSE06": 352}, "least": {"r²SCAN": 5, "LAK": 4, "HSE06": 5}, "most": {"r²SCAN": 861, "LAK": 854, "HSE06": 949}, "mean_by_the_atom's_neighbours,_or_for_a_hydroxyl's_H_by_its_O's": {"InZn (4 values)": {"r²SCAN": 522, "LAK": 520, "HSE06": 557}, "Zn2 (4 values)": {"r²SCAN": 509, "LAK": 501, "HSE06": 567}}}, "⁶⁷Zn's isotropic coupling at the metal with the most spin at charge +1 (with a neutral H atom or a hole on O), in MHz": {"values": 5, "how_many_of_those_are_of_a_form_that": {"relaxes to another structure in HSE06, and ionises": 3, "relaxes to another structure in HSE06": 1}, "mean": {"r²SCAN": -61, "LAK": -63, "HSE06": -63}, "standard_deviation": {"r²SCAN": 14, "LAK": 15, "HSE06": 15}, "least": {"r²SCAN": -83, "LAK": -88, "HSE06": -86}, "most": {"r²SCAN": -51, "LAK": -50, "HSE06": -48}}}